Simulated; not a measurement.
{"formula": "La2MgHfO6", "space_group": "P2_1/c", "property": "refractive index and optical absorption", "method": {"name": "r²SCAN by independent particles, moved to HSE06's gap, without excitons, local fields, phonons or spin–orbit coupling", "program": "dft", "known_error": "In our tests on 54 crystals with direct gaps over 1.2 eV, it missed the refractive index measured below the gap by 3% on average, while Abbe numbers were about a quarter too high, and absorption near the edge was often only half the measured."}, "notes": ["r²SCAN misplaces the f levels of La, so the transitions from or to them are unreliable.", "The onsets share the error of HSE06's gap. In our tests on 19 crystals other than halides to which it gave over 6 eV, HSE06 missed the measured gap, mostly an edge of absorption, by 0.65 eV on average, and was usually too narrow.", "Coordinates of k are in the reciprocal axes of the conventional cell.", "The remaining notes are on the crystal's structure and ground state.", "The gap in r²SCAN is typically 20 to 30% too narrow, by our tests."], "values": {"refractive_index_at_long_wavelengths": 2.01, "electronic_permittivity": 4.05, "refractive_index_at_589_nm": 2.04, "refractive_index_at_589_nm_by_polarisation": {"at 25° from c": 2.03, "along b": 2.04, "at 10° from a": 2.06}, "birefringence_at_long_wavelengths": 0.032, "birefringence_at_589_nm": 0.034, "abbe_number": 44, "onset_of_direct_absorption_at_1_per_μm_eV": 6.26, "onset_above_band_gap_eV": 0.08, "onset_of_direct_absorption_at_10_per_μm_eV": 6.48, "direct_absorption_at_589_nm_per_μm": 0, "efficiency_of_an_ideal_solar_cell_0.5_μm_thick_by_direct_absorption_percent": 0.0}, "structure": {"cell": {"a": 5.66, "b": 5.761, "c": 9.833, "beta": 124.92}, "sites": [["La", "4e", 0.2384, 0.0419, 0.7489], ["Mg", "2a", 0, 0, 0], ["Hf", "2d", 0.5, 0, 0.5], ["O", "4e", 0.1581, 0.2042, 0.451], ["O", "4e", 0.2443, 0.7079, 0.4484], ["O", "4e", 0.3463, 0.0296, 0.2516]], "relaxed_in": "r²SCAN", "starting_structure": "a calculated one from the Alexandria database"}, "ground_state": {"method": "r²SCAN", "program": "dft", "energy_above_hull_meV_per_atom": 0, "magnetic_order": "none"}, "notes_on_the_results": {"notes": ["Every transition is moved up by 1.18 eV, which makes the least direct gap 6.18 eV, as in HSE06. That is also its band gap.", "The transition across r²SCAN's least direct gap, at the zone-boundary point k = (0.5, 0, 0), is weak: its Kane energy 2|p|²/m is 0.03 eV, as a mean over polarisations. That is summed over the 2 transitions within about 0.03 eV of the lowest. The first transition at that point whose mean Kane energy is 1 eV or more lies 0.27 eV higher.", "Some polarisation reaches 1 per μm at 6.23 eV, and at 6.39 eV all of them do, a spread of 0.16 eV. The first polarisation lies along b and the last at 6° from a, 90° apart.", "Up to 13 eV, the mean ε₂, smoothed, has peaks of 5.0 at 7.2 eV and 6.2 at 9.0 eV."]}, "run_times": {"this_property": ["HSE06 single point with band energies (20 atoms, 24 k-points, bands at 6 k-points): 28 s on 16 vCPUs (AMD EPYC).", "r²SCAN single point with independent-particle optics, 2 runs (20 atoms, 72 k-points): 40 s (1 k-point for the optics, 95 empty bands) and 7.8 min (116 empty bands) on 4 vCPUs (AMD EPYC).", "Together these used 41 vCPU-minutes."]}}